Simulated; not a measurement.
{"formula": "Mg2P2Se6", "space_group": "C2/m", "property": "band gap", "method": {"name": "HSE06, without phonons or spin–orbit coupling, but for the values that name the coupling", "program": "dft", "known_error": "In our tests on 150 semiconductors to which it gave 1 to 4 eV, HSE06 missed the measured gap by 0.3 eV on average, and was up to about 1 eV too narrow in ionic ones."}, "notes": ["HSE06's band edges were sought on its k-mesh, at points where the ground state's bands lie at or near their edges, and where its own levels pointed to a narrower gap. So a place that symmetry doesn't fix is usually taken from those bands, and is only rough.", "Coordinates of k are in the reciprocal axes of the conventional cell."], "values": {"band_gap_eV": 2.89, "gap_type": "indirect, but nearly direct", "valence_top_at": "near k = (0.33, 1, −0.33)", "conduction_bottom_at": "near k = (0.67, 0.01, −0.46)", "least_direct_gap_eV": 2.9, "least_direct_gap_at": "near k = (0.67, 0, −0.53)", "band_gap_with_spin_orbit_eV": 2.88}, "structure": {"cell": {"a": 6.389, "b": 11.071, "c": 7.127, "beta": 106.97}, "sites": [["Mg", "4g", 0, 0.1671, 0], ["P", "4i", 0.447, 0, 0.8371], ["Se", "4i", 0.2512, 0, 0.2505], ["Se", "8j", 0.2468, 0.335, 0.2519]], "relaxed_in": "r²SCAN+rVV10", "starting_structure": "a calculated one from the Alexandria database"}, "ground_state": {"method": "r²SCAN+rVV10", "program": "dft", "energy_above_hull_meV_per_atom": 0, "band_gap_eV": 2.32, "magnetic_order": "none"}, "notes_on_the_results": {"notes": ["At their nearest, the two edges' k-points lie 0.19 Å⁻¹ apart.", "The gap with spin–orbit coupling is HSE06's, less the 0.01 eV that the coupling takes from the gap in r²SCAN on this structure."]}, "run_times": {"this_property": ["HSE06 single point with band energies (10 atoms, 36 k-points, bands at 7 k-points): 20 s on 16 vCPUs (AMD EPYC).", "r²SCAN single point, 2 runs (10 atoms): 9 s (36 k-points) and 19 s (160 k-points) on 4 vCPUs (AMD EPYC).", "r²SCAN single point with band energies (10 atoms, 36 k-points, bands at 110 k-points): 8 s on 16 vCPUs (AMD EPYC).", "r²SCAN single point with band energies, 2 runs (10 atoms, 36 k-points): 19 s (bands at 70 k-points) and 20 s (bands at 71 k-points) on 4 vCPUs (AMD EPYC).", "r²SCAN+SOC single point with band energies (10 atoms, 36 k-points, with a search for the band edges over many further k-points): 13 s on 16 vCPUs (AMD EPYC).", "Together these used 15 vCPU-minutes.", "Of these, the runs added for a study of the band edges with spin–orbit coupling (methods run: r²SCAN, r²SCAN+SOC) used 10 vCPU-minutes.", "A calculation may also rest on runs that weren't added for it."]}}